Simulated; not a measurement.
{"formula": "Cu6As4S9", "space_group": "P1", "property": "point defect", "of": {"defect": "Se on As's site", "site": ["As", "1a", 0.8713, 0.2854, 0.3738]}, "method": {"name": "r²SCAN supercell at one k-point, searched from several starting structures in PBEsol, corrected for its size, and set against HSE06's band edges", "program": "VASP 6.6.1, with our DFT code for the band edges and the permittivity, and pydefect 0.10.1 for the correction"}, "notes": ["The remaining notes are on the crystal's structure and ground state.", "r²SCAN puts Cu's and Ag's filled d levels too high, so such a compound's gap is typically 0.6 to 1.1 eV too narrow, and can close."], "caution": "Some of these results are doubtful; see the notes after them.", "values": {"host_band_gap_eV": 1.11, "stable_charges": [0, -1], "further_charges_may_be_stable": true, "transition_levels": [{"charges": "0/-1", "above_valence_band_eV": 0.1, "below_conduction_band_eV": 1.01, "kind": "probably a shallow acceptor"}], "formation_energy_with_fermi_level_at_valence_band_top_eV": {"0": 1.64, "-1": 1.74}, "formation_energy_with_fermi_level_in_mid_gap_eV": 1.18, "growth_for_these_energies": {"favours_the_defect": "most", "chemical_potentials_from_elements_at_0_K_eV": {"Se": -0.24, "As": 0.0}, "in_equilibrium_with": ["the phases into which the crystal would decompose, in its place", "elemental As", "solid As₄Se₄ from the Materials Project"]}, "unpaired_electrons": {"0": 1, "-1": 0}}, "structure": {"cell": {"a": 9.078, "b": 9.07, "c": 9.829, "alpha": 90.11, "beta": 107.75, "gamma": 109.44}, "sites": [["Cu", "1a", 0, 0, 0], ["Cu", "1a", 0.0441, 0.3502, 0.8063], ["Cu", "1a", 0.1327, 0.0503, 0.3971], ["Cu", "1a", 0.3369, 0.4508, 0.5994], ["Cu", "1a", 0.378, 0.7764, 0.4043], ["Cu", "1a", 0.4468, 0.143, 0.1904], ["Cu", "1a", 0.4979, 0.4978, 0.9969], ["Cu", "1a", 0.5759, 0.1692, 0.6014], ["Cu", "1a", 0.647, 0.5259, 0.3848], ["Cu", "1a", 0.6911, 0.9051, 0.1918], ["Cu", "1a", 0.8043, 0.5962, 0.8066], ["Cu", "1a", 0.8518, 0.9369, 0.6099], ["As", "1a", 0.091, 0.6983, 0.6134], ["As", "1a", 0.1764, 0.3894, 0.2177], ["As", "1a", 0.2558, 0.7536, 0.999], ["As", "1a", 0.2811, 0.0657, 0.7817], ["As", "1a", 0.5095, 0.8319, 0.7843], ["As", "1a", 0.756, 0.2549, 1.0007], ["As", "1a", 0.8713, 0.2854, 0.3738], ["As", "1a", 0.9286, 0.6106, 0.2052], ["S", "1a", 0.054, 0.1022, 0.8004], ["S", "1a", 0.0816, 0.4387, 0.5982], ["S", "1a", 0.1313, 0.7963, 0.3941], ["S", "1a", 0.2015, 0.1509, 0.2019], ["S", "1a", 0.2493, 0.4914, 1.0094], ["S", "1a", 0.3359, 0.1976, 0.6002], ["S", "1a", 0.4014, 0.5328, 0.3963], ["S", "1a", 0.4363, 0.8856, 0.2058], ["S", "1a", 0.4889, 0.2433, 0.9887], ["S", "1a", 0.549, 0.5988, 0.7955], ["S", "1a", 0.5932, 0.9258, 0.5995], ["S", "1a", 0.6343, 0.2735, 0.4048], ["S", "1a", 0.6999, 0.6543, 0.1972], ["S", "1a", 0.7409, 0.9893, 0.9866], ["S", "1a", 0.7831, 0.3352, 0.7942], ["S", "1a", 0.8367, 0.6815, 0.5946], ["S", "1a", 0.8799, 0.0429, 0.4027], ["S", "1a", 0.9964, 0.7473, 0.0107]], "relaxed_in": "r²SCAN", "starting_structure": "a measured one from the Crystallography Open Database"}, "ground_state": {"method": "r²SCAN", "program": "our DFT code", "energy_above_hull_meV_per_atom": 32, "magnetic_order": "none"}, "notes_on_the_results": {"notes": ["Charges from +1 to −1 were calculated, in a supercell of 76 atoms whose images lie 10.5 Å apart. There, at one mean-value k-point, away from Γ, VASP relaxed 13 defect structures with PBEsol, and then, with r²SCAN, the best at each charge that the defect held. A relaxation stops, often at its first step in the second functional, once it is predicted to gain under 4 meV more in the first or 8 meV in the second, and that gain is counted. One that runs out of steps may have up to 50 meV left. The size correction (after Kumagai and Oba) uses a static permittivity of 13.0 to 15.3 by axis, from our DFT code's perturbation theory with r²SCAN. That functional gives this crystal a direct gap of only 0.52 eV, so the permittivity is a rough one, from a coarse k-mesh that avoids the points of high symmetry. Of three sites it is on the one that is lowest at a charge of +1, by 0.11 and 0.21 eV in PBEsol. Its other charges were started only there, and on another site its levels may differ. Of the eight sites that As has, only three were calculated.", "Aligned by the mean electrostatic potential, HSE06's valence-band top lies 0.54 eV below r²SCAN's, and its conduction-band bottom 0.07 eV above r²SCAN's, whose gap is 0.50 eV with the supercell's settings. Unless it is said below, a deep level stays put while those edges move, so its depth changes by that edge's shift.", "At a charge of 0 the hole has a wide orbital made of the band's own states, so that hole's energy is counted from the valence-band top, and moves with it from r²SCAN to HSE06.", "At a charge of 0, with one unpaired electron and 35% of the atoms' spin on one Se, two Cu and one S, it has 2 S at 2.23 Å, where As had 3 S at 2.23 to 2.47 Å (of which 1 S is now 3.11 Å away), and lies 0.3 Å off the site. At a charge of −1, it has 2 S at 2.22 to 2.26 Å, where As had 3 S at 2.23 to 2.47 Å (of which 1 S is now 2.96 Å away), and lies 0.4 Å off the site.", "These energies put the crystal 32 meV per atom above its competing phases of other formulas, so it is taken as level with them, which narrows the chemical potentials' range or fixes them.", "The charge +1 would be stable if its energy weren't taken to move with the valence-band top from r²SCAN to HSE06. In our runs HSE06 gave about two thirds of such defects a positive charge, so any level near that band may be wrong, and +1 may be stable.", "With the Fermi level at the valence-band top, the formation energy is 1.80 eV at a charge of +1. By these runs that charge is never stable, and in a larger cell the defect may not keep it.", "The level (0/−1) is probably shallow, since nearly all of its depth is the correction for the cell's size. Only the nearest neighbours are listed, so longer bonds may be left out."], "on_the_method": {"known_error": "Twenty donors' levels were 0.15 eV from measured ones on average, but the seven deeper than 0.1 eV were 0.4 off and the worst 1.4; formation energies were 0.5 eV off for Schottky and Frenkel pairs, nearly all in halides, and a like calculation of neutral oxygen vacancies was 0.8 eV off."}}, "run_times": {"this_property": ["Our DFT code, r²SCAN single point (38 atoms, 18 k-points): 11 s on 16 vCPUs (AMD EPYC).", "Our DFT code, HSE06 single point with band energies (38 atoms, 12 k-points, bands at 3 k-points): 6.2 min on 32 vCPUs (AMD EPYC).", "Our DFT code, r²SCAN single point with band energies (38 atoms, 36 k-points, bands at 4 k-points): 49 s on 16 vCPUs (AMD EPYC).", "Our DFT code, r²SCAN DFPT permittivity and Born charges with their ground state (38 atoms, 12 k-points): 25 min on 16 vCPUs (AMD EPYC).", "Our DFT code, r²SCAN DFPT Γ-point phonons with their ground state (38 atoms, 12 k-points): 8.3 min on 16 vCPUs (AMD EPYC).", "pydefect, finite-size charge corrections, 12 runs: 2 to 3 s each on 4 vCPUs, summing to 25 s.", "Its runs, timed or not, include those on the perfect crystal, and any on an element, but not those behind its hull of competing phases."]}}